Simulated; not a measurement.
{"formula": "AgCuF4", "space_group": "C2/c", "property": "magnetic ground state among collinear orders", "method": {"name": "r²SCAN+U (U = 3 eV on Cu)", "program": "dft", "known_error": "It can choose the wrong order, or give one to a crystal that really has none, and on three antiferromagnets of divalent Cu in our tests, r²SCAN with a U made the strongest coupling 1.3 to 1.9 times the measured one. Its competing phases and elements may have used any of our builds. Put on one zero, their energies agreed within 0.13 meV per atom in nine of ten, but about one magnetic run in fifty ended in another state."}, "notes": ["The moments are spins alone, and a site's is that within a sphere whose radius is about 0.4 of its atom's shortest bond.", "A label such as F1 counts that element's sites, in the structure's order.", "Where Cu is beyond divalent, the gap and the moments can be false: r²SCAN with a U gave both to LaCuO₃, whose films are paramagnetic metals (Wang et al., arXiv:2504.07369, 2025)."], "caution": "Some of these results are doubtful; see the notes after them.", "structure": {"cell": {"a": 7.22, "b": 10.409, "c": 5.261, "beta": 132.47}, "sites": [["Ag", "4e", 0, 0.1307, 0.25], ["Cu", "4e", 0, 0.6148, 0.25], ["F", "8f", 0.1473, 0.2623, 0.6629], ["F", "8f", 0.2314, 0.4931, 0.3178]], "relaxed_in": "r²SCAN+U (U = 3 eV on Cu)", "starting_structure": "a calculated one from the Alexandria database"}, "values": {"magnetic_order": "ferrimagnetic", "kind_of_order_is_decided_in_this_method": true, "net_moment_μB_per_formula_unit": 0.0, "site_moments_μB": {"Ag": 0.56, "Cu": -0.76, "F1": 0.05, "F2": 0.05}, "list_of_orders": [{"order": "the ground state's order (spins opposed in none of the Cu–Cu pairs at 3.55 Å, all of the Ag–Cu pairs at 3.61 Å, none of the Ag–Ag pairs at 3.65 Å and all of the Ag–Cu pairs at 3.73 Å)", "energy_meV_per_magnetic_atom": 0}, {"order": "spins opposed in all of the Cu–Cu pairs at 3.55 Å, none of the Ag–Cu pairs at 3.61 Å, all of the Ag–Ag pairs at 3.65 Å and all of the Ag–Cu pairs at 3.73 Å", "energy_meV_per_magnetic_atom": 0.1}, {"order": "spins opposed in all of the Cu–Cu pairs at 3.55 Å, half of the Ag–Cu pairs at 3.61 Å, half of the Ag–Ag pairs at 3.65 Å and all of the Ag–Cu pairs at 3.73 Å", "energy_meV_per_magnetic_atom": 10.6}]}, "ground_state": {"method": "r²SCAN+U", "program": "dft", "energy_above_hull_meV_per_atom": 66}, "notes_on_the_results": {"notes": ["By their coarse meshes of k-points, the list's energies can be several meV off.", "Spins are parallel out to 3.55 Å, and opposed in all of the Ag–Cu pairs at 3.61 Å and in none of the Ag–Ag pairs at 3.65 Å.", "This is the lowest state found from 28 collinear starts. The list's distances and energies, per Ag or Cu atom, are from rougher runs with fewer k-points, on the structure relaxed from parallel spins. Some spins of a parallel start turned over by themselves, so there is no relaxed parallel state to compare with. The list leaves out further states, from +11.5 up.", "The electrons with a U may settle in several states, and this is the lowest that a search found in this cell.", "The crystal has moments on Ag, which has no U, and in our tests on such compounds the gap in r²SCAN+U was typically a third of HSE06's."]}}